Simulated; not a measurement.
{"formula": "Ba5SnTe6", "space_group": "C2/m", "property": "point defect", "of": {"defect": "Sn vacancy"}, "method": {"name": "r²SCAN+rVV10 supercell at one k-point, searched from several starting structures in PBEsol, corrected for its size, and set against HSE06's band edges", "program": "VASP 6.6.1, with our DFT code for the band edges and the permittivity, and pydefect 0.10.1 for the correction"}, "notes": ["Charges from +4 to −2 were calculated, in a supercell of 48 atoms whose images lie 12.9 Å apart. There, at one mean-value k-point, away from Γ, VASP relaxed 33 defect structures with PBEsol, and then, with r²SCAN+rVV10, the best at each charge that the defect held. A relaxation stops, often at its first step in the second functional, once it is predicted to gain under 4 meV more in the first or 8 meV in the second, and that gain is counted. One that runs out of steps may have up to 50 meV left. The size correction (after Kumagai and Oba) uses a static permittivity of 24 to 33 by axis.", "At a charge of 0 or above, the vacancy's holes can bond the anions around it in many ways. So further starting structures brought those anions together, or moved one towards the empty site. The most promising new structures, if any, were also relaxed in r²SCAN+rVV10, and count where it finds them clearly lower. A still lower one isn't ruled out.", "The remaining notes are on the crystal's structure and ground state.", "The gap in r²SCAN+rVV10 is typically 20 to 30% too narrow, by our tests.", "With spin–orbit coupling a gap in r²SCAN+rVV10 is usually too narrow, so it needn't be nearer the real one than the gap without."], "caution": "Some of these results are doubtful; see the notes after them.", "values": {"host_band_gap_eV": 2.3, "stable_charges": null, "transition_levels": [{"charges": "0/-2", "above_valence_band_eV": null, "below_conduction_band_eV": null}], "formation_energy_with_fermi_level_at_valence_band_top_eV": {"+4": 1.03, "+3": 1.14, "+2": 1.29, "0": null, "-2": 3.09}, "formation_energy_with_fermi_level_in_mid_gap_eV": 0.79, "growth_for_these_energies": {"favours_the_defect": "most", "chemical_potentials_from_elements_at_0_K_eV": {"Sn": -0.37}, "in_equilibrium_with": ["the phases into which the crystal would decompose, in its place", "solid BaTe from the Materials Project", "solid SnTe from the Materials Project", "solid Ba₂SnTe₅ from the Materials Project"]}, "opposite_growth": {"chemical_potentials_from_elements_at_0_K_eV": {"Sn": 0.0}, "in_equilibrium_with": ["the phases into which the crystal would decompose, in its place", "elemental Sn"], "adds_to_formation_energy_eV": 0.37}}, "structure": {"cell": {"a": 8.472, "b": 14.67, "c": 8.472, "beta": 109.51}, "sites": [["Ba", "2a", 0, 0, 0], ["Ba", "4g", 0, 0.3315, 0], ["Ba", "4h", 0, 0.1661, 0.5], ["Sn", "2d", 0, 0.5, 0.5], ["Te", "4i", 0.2618, 0, 0.7429], ["Te", "8j", 0.2403, 0.34, 0.7414]], "relaxed_in": "r²SCAN+rVV10", "starting_structure": "a calculated one from the Alexandria database"}, "ground_state": {"method": "r²SCAN+rVV10", "program": "our DFT code", "energy_above_hull_meV_per_atom": 37, "magnetic_order": "none"}, "notes_on_the_results": {"notes": ["Aligned by the mean electrostatic potential, HSE06's valence-band top lies 0.21 eV below r²SCAN+rVV10's, and its conduction-band bottom 0.16 eV above r²SCAN+rVV10's, whose gap is 1.93 eV with the supercell's settings. These values leave out spin–orbit coupling, which narrows the ground state's gap by 0.13 eV. Unless it is said below, a deep level stays put while those edges move, so its depth changes by that edge's shift.", "The level (0/−2) isn't given: a further hole may well be held like the one before it, but this method can't show how deeply.", "At a charge of −2, its 6 nearest Te (at first 3.33 Å away) move about 0.25 Å outwards. At a charge of +2, one Te atom nearby moves 2.9 Å, into the empty site, and then has 4 Te at 3.09 to 3.15 Å. At a charge of +3, with one unpaired electron and 90% of the atoms' spin on two Te, one Te atom nearby moves 3.4 Å, into the empty site, and then has 5 Te at 3.07 to 3.39 Å. At a charge of +4, one Te atom nearby moves 3.8 Å, into the empty site, and then has 5 Te at 2.80 to 3.09 Å.", "These energies put the crystal 37 meV per atom above its competing phases of other formulas, so it is taken as level with them, which narrows the chemical potentials' range or fixes them.", "The following capture's numbers are only for information, and aren't settled, since one of its two states is never stable. At a charge of −1 the defect can capture an electron from the conduction-band bottom, which frees 1.89 eV. The atoms then move, by 3.5 amu^½ Å in mass-weighted distance, and give 0.32 eV to phonons, so the emission peaks at 1.57 eV. Of that relaxation, 0.13 eV is the correction for the cell's size, mostly for the ions' polarisation beyond it. The motion and its forces are only those within the cell. By the forces that set off that motion, the phonons' mean energy is 12 meV, and so the Huang–Rhys factor is 26. That makes the band 0.15 eV wide at half its height in the cold, and 0.31 eV at 300 K. The two states' parabolas cross 1.9 eV up, which is the classical barrier to capture without light. Any error in HSE06's gap passes into these energies. This capture is at the level (−1/−2), 0.41 eV above the valence-band top and 1.89 eV below the conduction-band bottom. That isn't among the levels above, since the state at a charge of −1 misses being stable by 0.04 eV where it comes nearest. In that state the hole traps itself. 60% of its orbital is on one Te. The Te's 5 bonds to Ba, of 3.43 Å, lengthen by between 0.10 and 0.18 Å.", "These further numbers aren't settled. By r²SCAN+rVV10's own states, at +4, +3, +2, +1, 0 and −2, without the trapped one, (+2/−2) lies 0.45 eV above the valence-band top.", "With the Fermi level at the valence-band top, Ba on Sn's site and a distant vacancy of Ba together cost 1.7 eV less, so there this vacancy may turn into such a pair. With the Fermi level at the valence-band top, Te on Sn's site and a distant vacancy of Te together cost 0.7 eV less, so there this vacancy may turn into such a pair. Whether a charge more positive than 0 is stable isn't known, since that turns on an energy that this method can't give.", "These numbers aren't settled, and are only for information. The charges that came out stable are +4, +3, +2 and −2. With the Fermi level at the valence-band top, the formation energy came out at 2.35 eV at a charge of +1 and 2.64 eV or less at 0. A bound isn't a run's energy, but that of the next charge with a weakly bound carrier added. Counted from the valence-band top, the runs put the level (+4/+3) at 0.11 eV, the level (+3/+2) at 0.15 eV and the level (+2/−2) at 0.45 eV.", "With the Fermi level at the valence-band top, the formation energy is 2.68 eV at a charge of −1. By these runs that charge is never stable.", "With the Fermi level less than 0.75 eV below the conduction-band bottom its energy is below zero, so it would form until it had pushed the Fermi level back.", "At a charge of +2, +3 and +4 it has in effect become Te on Sn's site beside a vacancy of Te. No barrier to that change was calculated, so a plain vacancy may persist, with other levels. Only the nearest neighbours are listed, so longer bonds may be left out."], "on_the_method": {"known_error": "This sort of defect wasn't checked systematically, but donors' levels deeper than 0.1 eV were 0.4 eV from measured ones on average, and anion vacancies' 0.6 eV; formation energies were 0.5 eV off for Schottky and Frenkel pairs, nearly all in halides, and a like calculation of neutral oxygen vacancies was 0.8 eV off."}}, "run_times": {"this_property": ["Our DFT code, r²SCAN single point, 2 runs (12 atoms): 12 s (3×3×3 k-mesh) and 26 s (84 k-points) on 4 vCPUs (AMD EPYC).", "Our DFT code, r²SCAN single point with band energies, 2 runs (12 atoms, 3×3×3 k-mesh): 12 s (bands at 37 k-points) and 16 s (bands at 52 k-points) on 16 vCPUs (AMD EPYC).", "Our DFT code, r²SCAN single point with band energies (12 atoms, 3×3×3 k-mesh, bands at 10 k-points): 16 s on 4 vCPUs (AMD EPYC).", "Our DFT code, HSE06 single point with band energies, 2 runs (12 atoms, 3×3×3 k-mesh): 2.9 min (bands at 1 k-point) and 3.9 min (bands at 4 k-points) on 16 vCPUs (AMD EPYC).", "Our DFT code, r²SCAN single point with band energies (12 atoms, 36 k-points, bands at 4 k-points): 23 s on 4 vCPUs (AMD EPYC).", "Our DFT code, r²SCAN DFPT Γ-point phonons, permittivity and Born charges with their ground state (12 atoms, 32 k-points, further k-points of its own for the field's response): 67 s on 16 vCPUs (AMD EPYC).", "Our DFT code, r²SCAN DFPT Γ-point phonons with their ground state (12 atoms, 5×5×5 k-mesh): 1.8 min on 16 vCPUs (AMD EPYC).", "pydefect, finite-size charge corrections, 34 runs: 2 to 3 s each on 4 vCPUs, summing to 72 s.", "Its runs, timed or not, include those on the perfect crystal, and any on an element, but not those behind its hull of competing phases."]}}